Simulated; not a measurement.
{"formula": "Mg10Ir19B16", "space_group": "I-43m", "property": "surface energy and work function", "of": {"face": "(1 0 0)", "terminations": ["half a plane of B, with 2 B at 0.25 Å and 2 Ir at 0.44 Å beneath it as cut", "half a plane of B, with Mg at 0.45 Å beneath it as cut"]}, "method": {"name": "r²SCAN on a slab", "program": "dft", "known_error": "In our r²SCAN tests, work functions were 0.2 eV too low on average and up to 0.7 (37 faces of 16 crystals), and five elements' mean surface energies within 21% of measurement; compounds' are untested."}, "notes": ["The surface stress is rough: in our test on one face of a metal, it went from 0.8 to 1.9 N/m with the mesh and the thickness.", "The cut leaves half of one plane on each side, and a face that ends in a whole plane can have very different values.", "The slab's two sides differ, so its energy and stress are their means, and any pair of numbers is in the order of the terminations.", "The slab is bare and stoichiometric. A learned potential (PET-OMat) chose its cut and starting positions, from which r²SCAN relaxed it, with its middle held. A reconstruction may have been missed, and no other thickness was tried.", "The values leave out spin–orbit coupling."], "structure": {"cell": {"a": 10.568}, "sites": [["Mg", "8c", 0.1676, 0.1676, 0.1676], ["Mg", "12e", 0.3459, 0, 0], ["Ir", "2a", 0, 0, 0], ["Ir", "12d", 0.25, 0.5, 0], ["Ir", "24g", 0.2481, 0.2481, 0.4304], ["B", "8c", 0.3886, 0.3886, 0.3886], ["B", "24g", 0.1634, 0.1634, 0.5879]], "relaxed_in": "r²SCAN", "starting_structure": "a calculated one from the Materials Project", "slab": {"atoms": 90, "thickness_A": 10.6, "surface_cell": {"a": 10.57, "b": 10.57, "gamma": 90.0}}}, "values": {"mean_surface_energy_J_per_m2": 1.93, "work_function_eV": [4.71, 4.48], "mean_tensile_surface_stress_averaged_over_directions_N_per_m": 1.8, "outer_atoms_move_out_from_slab_middle_A": [{"B": -0.73}, {"B": -0.35}]}, "ground_state": {"method": "r²SCAN", "program": "dft", "energy_above_hull_meV_per_atom": 0, "magnetic_order": "none"}, "notes_on_the_results": {"notes": ["The cut breaks 16.1 Mg–Ir (2.81 to 3.10 Å), 14.3 Ir–B (2.04 to 2.17 Å), 7.2 Ir–Ir (2.72 to 2.73 Å), 7.2 Mg–B (2.54 to 2.66 Å) and 4.5 Mg–Mg (3.13 to 3.26 Å) bonds per nm², besides 7.2 Mg–B (2.99 to 3.07 Å) contacts, for the two new faces together.", "Another cut of this face gives 1.87 J/m², as the mean of its two sides."]}, "run_times": {"this_property": ["The learned potential PET-OMat, first guess at the structure, which DFT may not use (45 atoms): 9 s on 4 vCPUs (Intel Xeon).", "The learned potential PET-OMat, screening and relaxations of candidate slabs, 4 runs: from 2.1 min (at most 112 atoms, 1 face) to 6.5 min (at most 191 atoms, 4 faces) on 16 vCPUs (AMD EPYC), summing to 14 min.", "r²SCAN relaxation in a fixed cell, 4 runs (cell with vacuum): from 2.2 min (90 atoms, 16 k-points, 7 steps) to 4.1 min (135 atoms, 12 k-points, 8 steps) on 16 vCPUs (AMD EPYC), summing to 11 min.", "r²SCAN single point, 7 runs: from 96 s (45 atoms, 384 k-points) to 4.2 min (45 atoms, 468 k-points) on 16 vCPUs, summing to 19 min.", "Together these used 12 vCPU-hours.", "These runs were for 4 cuts of its faces together."]}}